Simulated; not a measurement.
{"formula": "RbTbSnBr6", "space_group": "P312", "property": "band gap", "method": {"name": "HSE06, without phonons or spin–orbit coupling, but for the values that name the coupling", "program": "our DFT code"}, "notes": ["HSE06's band edges were sought on its k-mesh, at points where the ground state's bands lie at or near their edges, and where its own levels pointed to a narrower gap. So a place that symmetry doesn't fix is usually taken from those bands, and is only rough.", "Real 4f levels can lie within the gap, and absorb light below it.", "Coordinates of k are in the reciprocal axes of the conventional cell.", "The remaining notes are on the crystal's structure and ground state.", "Tb is calculated as trivalent, with its 4f electrons held in the core, so their moment and levels are left out. Its PAW file is pslibrary's, regenerated with an added f projector that was set by agreement with VASP.", "The ground state's values with spin–orbit coupling are our DFT code's without it, plus the changes that VASP finds in r²SCAN, since our DFT code can't add it with our PAW files that hold 4f electrons in the core."], "caution": "The crystal's structure or ground state is in some doubt; see the notes after the results.", "values": {"band_gap_eV": 4.21, "gap_type": "direct", "valence_top_at": "near k = (0.67, −0.33, 0.22)", "conduction_bottom_at": "near k = (0.67, −0.33, 0.22)", "least_direct_gap_eV": 4.21, "band_gap_with_spin_orbit_eV": 3.98, "least_direct_gap_with_spin_orbit_eV": 3.98}, "structure": {"cell": {"a": 7.535, "c": 6.983}, "sites": [["Rb", "1a", 0, 0, 0], ["Tb", "1d", "1/3", "2/3", 0.5], ["Sn", "1f", "2/3", "1/3", 0.5], ["Br", "6l", 0.0159, 0.3818, 0.265]], "relaxed_in": "r²SCAN+rVV10", "starting_structure": "a calculated one from the Alexandria database"}, "ground_state": {"method": "r²SCAN+rVV10", "program": "our DFT code", "energy_above_hull_meV_per_atom": 39, "band_gap_eV": 3.69, "band_gap_with_spin_orbit_eV": 3.46, "magnetic_order_without_4f_moments": "none"}, "notes_on_the_results": {"notes": ["The gap with spin–orbit coupling is HSE06's, less the 0.23 eV that the coupling takes from the gap in VASP's r²SCAN on this structure. That is only an estimate, and may be too wide, since VASP's band edges weren't searched for. The least direct gap with it is estimated in the same way. The coupling can't be added in our DFT code, since our PAW files with 4f electrons in the core are only scalar-relativistic.", "The remaining notes are on the crystal's structure and ground state.", "The ground state's band edges weren't searched for again with spin–orbit coupling, so its gap with that may be too wide."], "on_the_method": {"known_error": "In our tests on ten ionic halides to which it gave 4 to 6 eV, HSE06 was 1.1 to 2.6 eV narrower than the measured band gap."}}, "run_times": {"this_property": ["Our DFT code, HSE06 single point with band energies (9 atoms, 3×3×3 k-mesh, bands at 5 k-points): 76 s on 16 vCPUs (Intel Xeon)."]}}